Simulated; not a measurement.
{"formula": "Ag2GaBSe4", "space_group": "I-4", "property": "point defect", "of": {"defect": "B vacancy"}, "method": {"name": "HSE06 supercell at one k-point, with the atoms held where r²SCAN left them after a search in PBEsol, and corrected for its size", "program": "VASP 6.6.1, with our DFT code for the band gap and the permittivities, and pydefect 0.10.1 for the correction", "known_error": "This sort of defect wasn't checked systematically, but donors' levels deeper than 0.1 eV were 0.3 eV from measured ones on average, and anion vacancies' 0.5 eV."}, "notes": ["Charges from +1 to −3 were calculated, in a supercell of 48 atoms whose images lie 10.6 Å apart. There, at one mean-value k-point, away from Γ, VASP relaxed 28 defect structures with PBEsol, and then, with r²SCAN, the best at each charge that the defect held. A relaxation stops, often at its first step in the second functional, once it is predicted to gain under 4 meV more in the first or 8 meV in the second, and that gain is counted. One that runs out of steps may have up to 50 meV left. The size correction (after Kumagai and Oba) uses a static permittivity of 10.1 to 11.0 by axis.", "At a charge of −1 or above, the vacancy's holes can bond the anions around it in many ways. So further starting structures brought those anions together, or moved one towards the empty site. The most promising new structures, if any, were also relaxed in r²SCAN, and count where it finds them clearly lower. A still lower one isn't ruled out.", "Each charge's spin was chosen at a k-point that splits degenerate levels, and in PBEsol unless another came close there, so a higher one may be the true one. Only the nearest neighbours are listed, so longer bonds may be left out.", "The remaining notes are on the crystal's structure and ground state.", "r²SCAN puts Cu's and Ag's filled d levels too high, so such a compound's gap is typically 0.6 to 1.1 eV too narrow, and can close."], "caution": "Some of these results are doubtful; see the notes after them.", "values": {"host_band_gap_eV": 1.93, "stable_charges": [1, 0, -1, -2, -3], "transition_levels": [{"charges": "+1/0", "above_valence_band_eV": null, "below_conduction_band_eV": null}, {"charges": "0/-1", "above_valence_band_eV": null, "below_conduction_band_eV": null}, {"charges": "-1/-2", "above_valence_band_eV": 0.82, "below_conduction_band_eV": 1.11}, {"charges": "-2/-3", "above_valence_band_eV": 1.22, "below_conduction_band_eV": 0.71}]}, "structure": {"cell": {"a": 5.883, "c": 10.154}, "sites": [["Ag", "2a", 0, 0, 0], ["Ag", "2c", 0, 0.5, 0.25], ["Ga", "2b", 0, 0, 0.5], ["B", "2d", 0, 0.5, 0.75], ["Se", "8g", 0.1935, 0.2786, 0.6366]], "relaxed_in": "r²SCAN", "starting_structure": "a calculated one from the Alexandria database"}, "ground_state": {"method": "r²SCAN", "program": "our DFT code", "energy_above_hull_meV_per_atom": 29, "magnetic_order": "none"}, "notes_on_the_results": {"notes": ["VASP then ran HSE06 on five of the defect's structures and on the perfect cell, with the atoms held. Those are the states that were stable in r²SCAN or might become so, and the hybrid hasn't tested any other charge. The valence-band top is the perfect cell's highest level, moved by r²SCAN's step from its k-point to the true top, and the gap of 1.9 eV is HSE06's by our DFT code.", "A carrier is widely spread in the hybrid. In so small a cell its exchange with itself and the size correction then make its level too deep, so that isn't settled. In our tests such acceptors came out 0.15 to 0.35 eV deeper than measured.", "As the Fermi level rises through the gap, the defect's charge goes from +1 to 0, then −1, then −2, then −3. (+1/0) isn't settled, and came out 0.20 eV above the valence-band top and 1.74 eV below the conduction-band bottom. (0/−1) isn't settled, and came out 0.33 eV above the valence-band top and 1.60 eV below the conduction-band bottom. (−1/−2) lies 0.82 eV above the valence-band top and 1.11 eV below the conduction-band bottom. (−2/−3) lies 1.22 eV above the valence-band top and 0.71 eV below the conduction-band bottom.", "Counting from the valence-band top, the study from r²SCAN's energies, in the same gap, has (+1/0) at 0.30 eV; (0/−2) at 0.35 eV; (−2/−3) at 1.34 eV. Not all of that study's levels are settled.", "At a charge of −3, its 4 nearest Se (at first 2.08 Å away) move about 0.05 Å outwards. At a charge of −2, with one unpaired electron and 42% of the atoms' spin on two Se, its 4 nearest Se (at first 2.08 Å away) move about 0.05 Å outwards. At a charge of −1, with two unpaired electrons and 45% of the atoms' spin on four Se, its 4 nearest Se (at first 2.08 Å away) move by under 0.05 Å on average. At a charge of 0, with three unpaired electrons and 43% of the atoms' spin on four Se, its 4 nearest Se (at first 2.08 Å away) move about 0.05 Å outwards. At a charge of +1, one Se atom nearby moves 1.3 Å towards the site, and then has 2 Se at 2.45 Å and 1 Ga at 2.66 Å.", "At a charge of 0 a carrier has a wide orbital, which in so small a cell gains up to 0.12 eV too much by exchange with itself, so it may be bound that much less."]}, "run_times": {"this_property": ["Our DFT code, r²SCAN single point (8 atoms, 4×4×4 k-mesh): 5 s on 4 vCPUs (AMD EPYC 9R45).", "Our DFT code, HSE06 single point with band energies (8 atoms, 5×5×5 k-mesh, bands at 1 k-point): 82 s on 16 vCPUs (AMD EPYC).", "Our DFT code, r²SCAN single point with band energies (8 atoms, 5×5×5 k-mesh, bands at 4 k-points): 12 s on 4 vCPUs (AMD EPYC).", "Our DFT code, r²SCAN DFPT Γ-point phonons, permittivity and Born charges with their ground state (8 atoms, 128 k-points, 432-point k-mesh for the density and further k-points of its own for the field's response): 77 s on 16 vCPUs (AMD EPYC).", "pydefect, finite-size charge corrections, 41 runs: 2 to 3 s each on 4 vCPUs, summing to 86 s.", "Its runs, timed or not, include those on the perfect crystal, and the semilocal search for the defect's structures."]}}